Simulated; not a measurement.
{"formula": "Ba7SrTi8O24", "space_group": "I4mm", "property": "surface energy and band edges", "of": {"face": "(1 0 0)", "termination": "half a plane of Ti8O16, with Ba7SrO8 at 2.00 Å beneath it as cut"}, "method": {"name": "r²SCAN on a slab, with HSE06 for the band edges that are marked so", "program": "dft", "known_error": "In our tests on ten faces, ionisation energies were on average 0.4 eV off in HSE06 and 0.8 in r²SCAN, and up to 1.1 and 1.7 too low (MgO), and seven faces' affinities 0.3 and 0.4 eV off on average, and up to 0.9 and 1.2; the surface energy is untested."}, "notes": ["The band edges are the crystal's own, and leave out the face's states in the gap.", "The cut leaves half of one plane on each side, and a face that ends in a whole plane can have very different values.", "The slab is bare and stoichiometric. A learned potential (PET-OMat) chose its cut and starting positions, from which r²SCAN relaxed it, with its middle held. A reconstruction may have been missed.", "The remaining notes are on the crystal's structure and ground state.", "The gap in r²SCAN is typically 20 to 30% too narrow, by our tests."], "values": {"surface_energy_J_per_m2": 1.18, "ionisation_energy_eV": 5.51, "electron_affinity_eV": 3.27, "ionisation_energy_hse06_eV": 6.16, "electron_affinity_hse06_eV": 2.84, "gap_at_face_eV": 1.94, "filled_surface_states_above_valence_top_eV": 0.13, "empty_surface_states_below_conduction_bottom_eV": 0.17, "tensile_surface_stress_averaged_over_directions_N_per_m": 2.0, "outer_atoms_move_out_from_slab_middle_A": {"O": {"least": -0.04, "greatest": 0.24}, "Ti": {"least": -0.14, "greatest": -0.01}}}, "structure": {"cell": {"a": 7.928, "c": 16.353}, "sites": [["Ba", "2a", 0, 0, 0], ["Ba", "2a", 0, 0, 0.2486], ["Ba", "2a", 0, 0, 0.4981], ["Ba", "4b", 0, 0.5, 0.2488], ["Ba", "4b", 0, 0.5, 0.499], ["Sr", "2a", 0, 0, 0.7528], ["Ti", "8c", 0.2482, 0.2482, 0.6292], ["Ti", "8c", 0.2489, 0.2489, 0.8774], ["O", "8c", 0.2455, 0.2455, 0.7406], ["O", "8c", 0.2494, 0.2494, 0.9894], ["O", "8d", 0.2466, 0, 0.8671], ["O", "8d", 0.2481, 0, 0.6189], ["O", "8d", 0.251, 0, 0.1201], ["O", "8d", 0.2511, 0, 0.3679]], "relaxed_in": "r²SCAN", "starting_structure": "an ordered model of a disordered alloy, made by putting other elements into a structure from the Materials Project or the Crystallography Open Database and relaxing it with the learned potential PET-OMat", "slab": {"atoms": 200, "thickness_A": 19.8, "surface_cell": {"a": 7.93, "b": 16.35, "gamma": 90.0}}}, "ground_state": {"method": "r²SCAN", "program": "dft", "energy_above_hull_meV_per_atom": 4, "magnetic_order": "none"}, "notes_on_the_results": {"notes": ["The cut breaks 18.5 Ba–O (2.77 to 2.92 Å), 9.3 Ti–O (1.97 to 2.29 Å) and 6.2 Sr–O (2.70 to 2.94 Å) bonds per nm², for the two new faces together.", "Another cut of this face gives 1.14 J/m², as the mean of its two sides."]}, "run_times": {"this_property": ["The learned potential PET-OMat, first guess at the structure, which DFT may not use (40 atoms): 13 s on 4 vCPUs (AMD EPYC).", "The learned potential PET-OMat, screening and relaxations of candidate slabs, 7 runs: from 84 s (at most 128 atoms, 1 face) to 10 min (at most 200 atoms, 6 faces) on 16 vCPUs, summing to 26 min.", "r²SCAN single point, 29 runs: from 27 s (40 atoms, 42 k-points) to 6.4 min (120 atoms, 49 k-points, cell with vacuum) on 16 vCPUs (AMD EPYC), summing to 80 min.", "r²SCAN single point, 4 runs (cell with vacuum): from 11 min (240 atoms, 24 k-points) to 13 min (200 atoms, 28 k-points) on 32 vCPUs (AMD EPYC), summing to 48 min.", "r²SCAN single point, 4 runs (40 atoms): from 38 s (3×3×3 k-mesh) to 72 s (36 k-points) on 4 vCPUs, summing to 3.9 min.", "r²SCAN relaxation in a fixed cell, 6 runs (cell with vacuum): from 72 s (80 atoms, 4 k-points, 9 steps) to 4.0 min (200 atoms, 3 k-points, 9 steps) on 16 vCPUs (AMD EPYC), summing to 14 min.", "r²SCAN single point with band energies, 3 runs (bands at 14 k-points, cell with vacuum): from 3.0 min (120 atoms, 9 k-points) to 9.0 min (200 atoms, 6 k-points) on 16 vCPUs (AMD EPYC), summing to 20 min.", "r²SCAN single point with band energies (40 atoms, 16 k-points, bands at 1 k-point): 14 s on 4 vCPUs (AMD EPYC).", "HSE06 single point with band energies (40 atoms, 16 k-points, bands at 3 k-points): 88 s on 16 vCPUs (AMD EPYC).", "HSE06 single point, 3 runs (cell with vacuum): from 31 min to 63 min (both of those: 120 atoms, 2 k-points) on 32 vCPUs, summing to 2.1 h.", "Together these used 132 vCPU-hours.", "These runs were for 10 cuts of its faces together."]}}